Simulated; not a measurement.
{"step": "Si–H + H₂O → Si–OH + H₂", "site": "a dangling bond on Si, backed by two Si and one O", "place": "1.2 Å into the Si from interface 1, Si(001) under SiO₂", "stack": "SiO₂ on Si(001)", "series": ["a molecule that takes the H off one passivated site (at H133, a dangling bond on Si, backed by two Si and one O) in a stack of SiO₂ on Si(001), by the molecule", "water at one passivated site (at H133, a dangling bond on Si, backed by two Si and one O) in a stack of SiO₂ on Si(001), by the passivant", "the step X–H + H₂O → X–OH + H₂ (X is the site's own atom), at the dangling bonds in a stack of SiO₂ on Si(001)"], "model": "The clean cell has 258 atoms and is 12.2 × 12.2 Å in the plane. It repeats 18 Å of Si and 12 Å of amorphous SiO₂, with no vacuum. In the plane the Si has r²SCAN's lattice constant (a = 5.444 Å). The film is one small, fully bonded network of about 2.3 g/cm³, which stands in for the glass. The channel's atoms with one, two and three bonds to O number 2, 6 and 2 at interface 1, and 4, 5 and 2 at interface 2. The cell is one of 48 networks that were annealed by switching bonds under a model of springs, with six H atoms on chosen sorts of site. The learned potential PET-MAD relaxed the lowest, and r²SCAN chose among eight for a low energy, a clean gap, a small field in the channel and a usual density. The cell was aged until 47 anneals and pushes with PET-MAD proposed nothing that r²SCAN put 0.01 eV lower. r²SCAN then relaxed its atoms and its period. A real interface has many local structures, and this is only one.", "method": "Plane-wave PAW DFT in our DFT code, with waves that fade out about a cutoff of 510 eV and end at 561, the one k-point (¼, ¼, ¼) and 0.01 eV of Gaussian smearing. A model of springs sketched routes for this step, with its possible partners and the sides from which they meet. A learned potential followed those, and proposed 4 routes. The meta-GGA r²SCAN took a single point at each one's top, and relaxed the ends of each, with all atoms free in a fixed lattice. It ran a climbing-image nudged elastic band of five inner images on 3 of them, and the one with about the lowest top is given, with a preference for the named bonds and for low ends. The screened hybrid HSE06 then relaxed that route's ends and band again. The values in the double range-separated hybrid HISS are single points on HSE06's structures. The values in r²SCAN+rVV10 and the GGA RPBE are single points on r²SCAN's structures. The periodic images of each stage's fitted dipole are removed by this study's own model of layered dielectrics. Every functional's start, top and end were solved with a search for lower electronic states. This is one step at one site of one model, and another mechanism can be lower. The energies have no vibrations, tunnelling or temperature.", "known_errors": "Against 10 measured activation energies of H₂'s reaction with dangling bonds and of the H's loss, with zero-point terms, HSE06 was 0.35 eV off on average (16% of their size). That missed our marks, but beat predicting no change between like cases. The others' mean misses were: HISS 0.36 eV (17%), r²SCAN 0.39 eV (18%). At the Si and Ge of a channel, its barriers counted from H₂ in the gas were on average 0.33 eV too low (21%), and its energies to free an H atom 0.48 eV too high (18%). Some of the measured barriers count from H₂ dissolved in the oxide, which could move that first error by 0.1 eV (6%) either way. Those are all in Si, SiGe, SiC or SiO₂, and no other material's, passivant's or step's energy was checked. In 162 cases drawn at random, a wider search from another seed found a top over 0.1 eV lower in r²SCAN for 11, by up to 1.05 eV (65% of its barrier). In 124 cases, VASP's r²SCAN barrier on the same structures differed by 0.01 eV on average (0.9%).", "notes": ["In r²SCAN another route's end, with the products placed otherwise, lies 0.75 eV under this one's, so the barrier from there is that much higher."], "conventions": "The reaction energy is the end's less the start's. Each is this route's own local minimum, with the reactants or the products side by side, and their lowest form can lie well under it. Atoms keep their numbers in the clean stack, but for added ones and the site's own H, which follow those, and z runs across the layers. Each near atom is given in one periodic image, so a bond may cross the cell's edge. An IAO charge is an atom's charge in our DFT code's intrinsic atomic orbitals.", "bonds_in_HSE06": {"broken": ["Si128–H259", "O260–H262"], "formed": ["Si128–O260", "H259–H262"]}, "barrier_eV": {"HSE06": 1.38, "HISS": 1.47, "r²SCAN": 1.31, "r²SCAN+rVV10": 1.29, "RPBE": 1.51}, "reverse_barrier_eV": {"HSE06": 1.15, "HISS": 1.31, "r²SCAN": 1.13, "r²SCAN+rVV10": 1.11, "RPBE": 1.01}, "reaction_energy_eV": {"HSE06": 0.23, "HISS": 0.17, "r²SCAN": 0.19, "r²SCAN+rVV10": 0.18, "RPBE": 0.49}, "eV over the neutral passivated site alone and H₂O in the gas": {"start": {"HSE06": -0.32, "HISS": -0.34, "r²SCAN": -0.45, "r²SCAN+rVV10": -0.63, "RPBE": -0.12}, "top": {"HSE06": 1.06, "HISS": 1.13, "r²SCAN": 0.86, "r²SCAN+rVV10": 0.66, "RPBE": 1.38}, "end": {"HSE06": -0.09, "HISS": -0.17, "r²SCAN": -0.27, "r²SCAN+rVV10": -0.45, "RPBE": 0.37}}, "agreement_of_the_functionals": {"spread_of_the_barrier": "0.22 eV, or 16% of HSE06's barrier", "all_give_the_reaction_energy_one_sign": true}, "paths": {"HSE06": {"distance_along_it_angstrom": [0.0, 1.6, 3.12, 4.69, 6.42, 7.98, 9.19], "uncorrected_energy_eV": [0.0, 0.18, 0.38, 0.74, 0.81, 1.38, 0.23], "lengths_angstrom": {"Si128–H259": [1.49, 1.49, 1.48, 1.51, 1.56, 1.93, 2.4], "Si128–O260": [4.37, 3.96, 3.04, 2.03, 1.89, 1.78, 1.64], "H259–H262": [3.38, 3.03, 2.6, 2.45, 2.18, 1.17, 0.75], "O260–H262": [0.96, 0.96, 0.96, 0.97, 0.96, 1.12, 1.98]}}, "r²SCAN": {"distance_along_it_angstrom": [0.0, 2.02, 3.96, 5.95, 8.32, 10.54, 11.89], "uncorrected_energy_eV": [0.0, 0.19, 0.08, 0.36, 0.73, 1.31, 0.19], "lengths_angstrom": {"Si128–H259": [1.49, 1.49, 1.49, 1.48, 1.53, 1.87, 2.38], "Si128–O260": [4.4, 4.04, 4.02, 2.97, 1.92, 1.8, 1.65], "H259–H262": [3.38, 4.29, 3.08, 2.61, 2.36, 1.16, 0.75], "O260–H262": [0.96, 0.96, 0.96, 0.96, 0.97, 1.13, 1.98]}}}, "hydrogen's_vibrations_in_r²SCAN": {"moving_atoms_with_all_others_held": ["H259", "H262"], "harmonic_modes_per_cm": {"start": [295, 647, 739, 1130, 2139, 3702], "top": ["1122i", 541, 766, 1185, 1472, 1964], "end": [268, 339, 467, 707, 821, 4257]}, "zero_point_energy_to_add_eV": {"barrier": {"H": -0.169, "D": -0.119}, "reverse_barrier": {"H": -0.058, "D": -0.041}, "reaction_energy": {"H": -0.111, "D": -0.079}}}, "rates": {"about": "Estimates as (kT/h) exp(−barrier/kT), with any zero-point term above, and with no entropy or tunnelling. They are for atoms that already lie as at that end, so the supply of a reactant isn't in them. A barrier under 0.15 eV has none, nor has a path with no top between its ends, or an end that is held or that lies over a dip. The isotope ratio is from the harmonic partition functions of the modes above. An error of 0.1 eV is a factor of 18 at 125 °C, and of 6 at 400 °C.", "forward at 125 °C": {"log10_per_second": {"HSE06": -2.4, "HISS": -3.5, "r²SCAN": -1.5, "r²SCAN+rVV10": -1.3, "RPBE": -4.1}, "spread_in_decades": 2.8, "rate_over_that_with_D_for_every_moving_H": 5.0}, "forward at 400 °C": {"log10_per_second": {"HSE06": 4.1, "HISS": 3.4, "r²SCAN": 4.6, "r²SCAN+rVV10": 4.8, "RPBE": 3.1}, "spread_in_decades": 1.7, "rate_over_that_with_D_for_every_moving_H": 2.8}, "reverse at 125 °C": {"log10_per_second": {"HSE06": -0.9, "HISS": -2.9, "r²SCAN": -0.7, "r²SCAN+rVV10": -0.4, "RPBE": 0.9}, "spread_in_decades": 3.8, "rate_over_that_with_D_for_every_moving_H": 2.6}, "reverse at 400 °C": {"log10_per_second": {"HSE06": 5.0, "HISS": 3.8, "r²SCAN": 5.1, "r²SCAN+rVV10": 5.3, "RPBE": 6.0}, "spread_in_decades": 2.2, "rate_over_that_with_D_for_every_moving_H": 2.2}}, "electrons_in_HSE06": {"gap of Si, eV": 1.13, "start": {"iao_charges": {"H259": -0.1, "O260": -0.79, "H261": 0.4, "H262": 0.41, "Si128": 0.68}}, "top": {"iao_charges": {"H259": -0.32, "O260": -0.7, "H261": 0.43, "H262": 0.34, "Si128": 0.93}}, "end": {"iao_charges": {"H259": -0.04, "O260": -0.84, "H261": 0.42, "H262": 0.09, "Si128": 1.07}}}, "ends_in_HSE06": {"start": [{"atom": "H259", "bonds_angstrom": {"Si128": 1.488}}, {"atom": "O260", "bonds_angstrom": {"H262": 0.96, "H261": 0.962}, "bond_angles_degrees": [106.1]}, {"atom": "H261", "bonds_angstrom": {"O260": 0.962}}, {"atom": "H262", "bonds_angstrom": {"O260": 0.96}}, {"atom": "Si128", "bonds_angstrom": {"H259": 1.488, "O181": 1.642, "Si112": 2.327, "Si117": 2.332}, "bond_angles_degrees": [104.3, 106.3, 108.1, 112.0, 112.4, 113.0]}], "end": [{"atom": "H259", "bonds_angstrom": {"H262": 0.753}}, {"atom": "O260", "bonds_angstrom": {"H261": 0.959, "Si128": 1.644}, "bond_angles_degrees": [115.8]}, {"atom": "H261", "bonds_angstrom": {"O260": 0.959}}, {"atom": "H262", "bonds_angstrom": {"H259": 0.753}}, {"atom": "Si128", "bonds_angstrom": {"O181": 1.616, "O260": 1.644, "Si112": 2.347, "Si117": 2.348}, "bond_angles_degrees": [102.2, 104.2, 105.1, 109.8, 115.8, 117.8]}]}, "near_atoms_in_HSE06_angstrom": {"start": {"H262": [1.85, -2.1, 2.77], "O260": [2.11, -3.02, 2.75], "H259": [0.21, -0.75, 0.13], "H261": [1.74, -3.39, 1.94], "Si128": [0.45, -1.63, -1.04], "O216": [-0.63, 2.24, 0.67], "Si129": [-0.96, 2.68, -0.87], "O181": [0.92, -3.11, -0.49], "Si112": [2.24, -0.91, -2.35], "Si117": [-1.47, -2.0, -2.32], "O213": [0.77, -0.05, 3.39], "O256": [3.6, -0.12, 0.44], "Si118": [-2.69, 1.51, -2.01], "Si119": [1.09, 2.83, -2.11], "Si153": [-0.18, 3.27, 1.84], "Si162": [-0.72, -0.45, 3.93], "Si110": [1.66, 1.02, -3.54], "Si151": [1.7, 1.31, 3.42], "O199": [-1.11, -1.92, 3.43], "Si108": [-2.01, -0.14, -3.59], "O239": [-2.97, -2.9, 0.4], "O247": [3.12, 1.08, 2.68], "Si130": [1.42, -4.61, -0.89], "Si99": [-0.16, 0.41, -4.93], "Si107": [-0.85, -3.86, -3.64], "Si101": [2.84, -2.74, -3.67], "O197": [1.51, -5.21, 0.63], "H139": [4.49, -2.03, 2.86], "Si158": [1.87, 5.46, 1.1], "O230": [-0.66, -4.07, 4.76], "O225": [2.74, 5.47, 2.43], "O243": [1.36, -5.62, 4.34], "O140": [3.88, -4.87, 4.02], "H141": [3.53, -4.05, 3.65], "Si165": [2.84, 6.08, 3.92]}, "top, those over 0.1 Å from the start": {"H262": [0.0, 0.0, 0.0], "O260": [0.15, -0.95, 0.56], "H259": [-0.11, 0.27, -1.13], "H261": [0.81, -1.01, 1.27], "O181": [0.92, -3.09, -0.59], "O243": [1.49, -5.39, 4.31], "O140": [4.05, -4.99, 3.98], "H141": [4.75, -5.09, 3.33]}, "end, those over 0.1 Å from the start": {"H262": [-0.14, 0.51, -0.68], "O260": [0.24, -1.02, 0.51], "H259": [-0.23, 0.52, -1.43], "H261": [0.64, -1.48, 1.26], "Si128": [0.47, -1.72, -0.96], "O181": [0.96, -3.22, -0.62], "O256": [3.65, -0.19, 0.49], "Si130": [1.47, -4.72, -0.93], "O243": [1.5, -5.4, 4.32], "O140": [4.05, -5.01, 3.98], "H141": [4.75, -5.11, 3.32]}}, "other_routes_in_r²SCAN": ["Its top lies 0.02 eV over the given one's.", "Its top lies 0.03 eV over the given one's."], "run_times": ["r²SCAN relaxation in our DFT code (258 atoms): 66 s on 16 vCPUs (AMD EPYC).", "r²SCAN single point with a search for lower states in our DFT code, 4 runs (258 to 261 atoms): 119 to 273 s each on 16 vCPUs (AMD EPYC, AMD EPYC 9755, Intel Xeon).", "sketches of the reaction's routes from a model of springs: 6 s on 2 vCPUs (AMD EPYC).", "searches for saddles and their ends with a learned potential, and not DFT (261 atoms): 238 s on one shared H100.", "r²SCAN single point in our DFT code, 4 runs (261 atoms): 44 to 69 s each on 16 vCPUs (AMD EPYC, Intel Xeon).", "r²SCAN relaxation of a reaction's end in our DFT code, 8 runs (261 atoms): 150 to 938 s each on 16 vCPUs (AMD EPYC, AMD EPYC 9755, AMD EPYC 9R45, Intel Xeon).", "r²SCAN elastic band in our DFT code, 3 runs (261 atoms): 1,381 to 2,612 s each on 16 vCPUs (AMD EPYC, AMD EPYC 9755, AMD EPYC 9R45).", "HSE06 relaxation in our DFT code (258 atoms): 20 s on one H100.", "HSE06 single point with a search for lower states in our DFT code (258 atoms): 34 s on one H200.", "HSE06 relaxation of a reaction's end in our DFT code, 2 runs (261 atoms): 431 to 687 s each on 16 vCPUs (AMD EPYC, Intel Xeon).", "HSE06 elastic band in our DFT code (261 atoms): 2,817 s on 32 vCPUs (AMD EPYC).", "HSE06 single point with a search for lower states in our DFT code, 3 runs (261 atoms): 642 to 1,512 s each on 32 vCPUs (AMD EPYC, AMD EPYC 9755, Intel Xeon).", "HISS single point with a search for lower states in our DFT code, 3 runs (261 atoms): 849 to 1,452 s each on 32 vCPUs (AMD EPYC 9755, Intel Xeon).", "HISS single point with a search for lower states in our DFT code (258 atoms): 60 s on one H200.", "RPBE single point with a search for lower states in our DFT code, 4 runs (258 to 261 atoms): 65 to 262 s each on 16 vCPUs (AMD EPYC, Intel Xeon).", "r²SCAN+rVV10 single point with a search for lower states in our DFT code, 4 runs (258 to 261 atoms): 100 to 286 s each on 16 vCPUs (AMD EPYC, AMD EPYC 9755, Intel Xeon).", "r²SCAN displacements of hydrogen in our DFT code, 3 runs (261 atoms): 483 to 1,533 s each on 16 vCPUs (Intel Xeon)."]}